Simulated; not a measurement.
{"formula": "MgCuAs", "space_group": "Pnma", "property": "elastic stiffness", "method": {"name": "r²SCAN, from the stresses under strains of about 1% with the atoms relaxed, at 0 K", "program": "dft", "known_error": "In our tests of r²SCAN on semiconductors and insulators without moments, the bulk modulus was typically 6% from the measured one (167 crystals), and the shear modulus 4%, mostly too high (57). The strained cells have tetrahedra with Blöchl's correction."}, "notes": ["The constants are the independent ones, in Voigt's notation, with x along a and y in the plane of a and b.", "The first three moduli are a polycrystal's, as Hill's means of Reuss's and Voigt's bounds, and they give the sound speeds and the Debye temperature. The hydrostatic bulk modulus is a single crystal's, in the limit of zero pressure. The minimum conductivity is Cahill's estimate of what vibrations alone would carry in the same solid fully disordered, at high temperature, and isn't the crystal's.", "An elastically stable crystal can still have unstable vibrations."], "caution": "The crystal's structure or ground state is in some doubt; see the notes after the results.", "values": {"bulk_modulus_GPa": 86.9, "shear_modulus_GPa": 40.7, "young_modulus_GPa": 106, "poisson_ratio": 0.3, "elastically_stable": true, "elastic_constants_GPa": {"C11": 165, "C12": 34.7, "C13": 54.9, "C22": 159, "C23": 62.7, "C33": 154, "C44": 36.9, "C55": 44.8, "C66": 23.8}, "density_g_per_cm3": 5.53, "hydrostatic_bulk_modulus_GPa": 86.8, "bulk_modulus_bounds_GPa": [86.8, 87.0], "shear_modulus_bounds_GPa": [38.6, 42.9], "universal_anisotropy_index": 0.55, "bulk_over_shear_modulus": 2.13, "young_moduli_along_x_y_z_GPa": [145, 132, 119], "linear_compressibilities_along_x_y_z_per_TPa": [4.08, 4.07, 3.37], "longitudinal_sound_speed_km_per_s": 5.05, "transverse_sound_speed_km_per_s": 2.71, "mean_sound_speed_km_per_s": 3.03, "debye_temperature_K": 356, "minimum_lattice_thermal_conductivity_W_per_m_K": 0.91}, "structure": {"cell": {"a": 13.443, "b": 3.956, "c": 7.347}, "sites": [["Mg", "4c", 0.1071, 0.25, 0.0575], ["Mg", "4c", 0.358, 0.25, 0.1725], ["Cu", "4c", 0.0665, 0.25, 0.4298], ["Cu", "4c", 0.3154, 0.25, 0.8012], ["As", "4c", 0.2532, 0.25, 0.4795], ["As", "4c", 0.5004, 0.25, 0.7491]], "relaxed_in": "r²SCAN", "starting_structure": "a measured one from the Crystallography Open Database"}, "ground_state": {"method": "r²SCAN", "program": "dft", "energy_above_hull_meV_per_atom": 18, "magnetic_order": "none"}, "notes_on_the_results": {"notes": ["The remaining notes are on the crystal's structure and ground state.", "In r²SCAN, a gap as narrow as this crystal's is often half the real one, or less."]}, "run_times": {"this_property": ["r²SCAN relaxation in a fixed cell for the elastic constants, 4 runs (24 atoms, 765 k-points, 4 steps): 51 s to 2.5 min each on 16 vCPUs, summing to 6.5 min.", "r²SCAN relaxation in a fixed cell for the elastic constants, 2 runs (24 atoms, 765 k-points): 6 s (4 steps) and 6 s (5 steps) on one H100 GPU.", "Together these used 1.7 vCPU-hours and 13 s of an H100."]}}